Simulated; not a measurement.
{"formula": "Nb5Ir7", "space_group": "Pmm2", "property": "orbital make-up of the electronic states", "method": {"name": "r²SCAN, with Löwdin's projections of the states", "program": "our DFT code", "known_error": "In our tests on 61 crystals, our DFT code and VASP agreed within 0.05 eV on a centre and 1 point on a share nine times in ten, but another choice of orbitals often changes a share by 10 to 60% of itself, and typically moves a centre by 0.1 eV, or by 0.3 for an early metal's d and 0.7 for a metal's p."}, "notes": ["Our DFT code projects the states on free atoms' orbitals, made orthogonal by Löwdin's method, and our own script averages over energy, so counts and shares are approximate.", "A shell's centre is the mean energy of the middle 80% of its filled states, over all its element's atoms, and its marks are the means around their 10% and 90% points. Its count includes its share of the bonds, so a formally empty shell has one too.", "Energies are from the Fermi level, and states are counted down to −12 eV, or −17 for Nb 4d. A shell may have gaps between its marks, so its centre is a mean and needn't be a level. Weight in a distant band can pull a mark far out, and the centre too.", "Densities of states are of both spins, and are converged to about 5%, except beside narrow peaks and in dips. Those at the Fermi level are averaged over about 0.1 eV, so beside a steep edge they take in its tail.", "The rest of the states lies in shells that aren't named, such as most elements' outer s, or in no orbital, as between the atoms. Most metals' empty p shells aren't projected on, so their neighbours' counts and shares take in part of that weight.", "These states are calculated without spin–orbit coupling, which would split Ir 5d."], "values": {"filled_shells": {"Nb 4d": {"electrons_per_atom": 4.2, "centre_eV": -2.88, "lower_mark_eV": -5.7, "upper_mark_eV": -0.4}, "Ir 5d": {"electrons_per_atom": 7.9, "centre_eV": -3.42, "lower_mark_eV": -5.7, "upper_mark_eV": -1.1}}, "states_at_the_fermi_level_per_eV_per_atom": 0.88, "mean_states_per_eV_per_atom_in_ranges_from_the_fermi_level": {"−1.5 to 0 eV": 0.88, "−0.3 to 0 eV": 0.8, "0 to 0.3 eV": 0.79, "0 to 1.5 eV": 0.67}, "shares_at_the_fermi_level_percent": {"Nb 4d": 52, "Ir 5d": 39, "the rest": 9}, "states_at_the_fermi_level_per_eV_per_atom_of_its_element": {"Nb 4d": 1.08, "Ir 5d": 0.59}}, "structure": {"cell": {"a": 2.826, "b": 13.703, "c": 4.829}, "sites": [["Nb", "1a", 0, 0, 0], ["Nb", "2g", 0, 0.166, 0.3789], ["Nb", "2g", 0, 0.3404, 0.7411], ["Ir", "1b", 0, 0.5, 0.0731], ["Ir", "1c", 0.5, 0, 0.5103], ["Ir", "1d", 0.5, 0.5, 0.5588], ["Ir", "2h", 0.5, 0.1701, 0.875], ["Ir", "2h", 0.5, 0.3365, 0.2263]], "relaxed_in": "r²SCAN", "starting_structure": "a calculated one from the Materials Project"}, "ground_state": {"method": "r²SCAN", "program": "our DFT code", "energy_above_hull_meV_per_atom": 96, "magnetic_order": "none"}, "notes_on_the_results": {"notes": ["Within 1.5 eV of the Fermi level the density of states, per eV and atom and averaged over about 0.1 eV, is highest (1.07) at −0.80 eV. Within 1.5 eV of the Fermi level it is lowest (0.60) at +0.55 eV."]}, "run_times": {"this_property": ["Our DFT code, r²SCAN single point with density of states (12 atoms, 312 k-points, 1,610-point k-mesh for the density of states): 2.1 min on 16 vCPUs (Intel Xeon)."]}}